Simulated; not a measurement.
{"formula": "Y3MnAlS7", "space_group": "P6_3", "property": "magnetocrystalline anisotropy and orbital moments", "method": {"name": "r²SCAN with spin–orbit coupling, in the projected form, by second variation, without the spins' canting", "program": "dft", "known_error": "On insulators with first-row d³ or high-spin d⁵ ions in our tests, it missed the measured anisotropy by up to 0.35 meV per magnetic atom. On eight of those in the DFT code, second variation missed by up to 0.13 meV, which was half of that crystal's measured value, and gave the wrong sign for one with a tiny anisotropy. r²SCAN has no unique form for spins that can tilt. On 60 random magnets with small cells, in the DFT code but with older PAW data and coarser k-meshes, the spin–orbit part in its multicollinear form, which we trust less, differed from the projected form's by a median of 21%, and had the other sign for 6."}, "notes": ["The anisotropy is for 0 K, and includes the dipolar energy. We haven't tested the orbital moments against measurements.", "The remaining notes are on the crystal's structure and ground state.", "r²SCAN can choose the wrong magnetic order, or give one to a crystal that really has none."], "caution": "Some of these results are doubtful; see the notes after them.", "structure": {"cell": {"a": 9.683, "c": 6.147}, "sites": [["Y", "6c", 0.1514, 0.3799, 0], ["Mn", "2a", 0, 0, 0.3217], ["Al", "2b", "1/3", "2/3", 0.424], ["S", "2b", "1/3", "2/3", 0.7874], ["S", "6c", 0.0933, 0.5733, 0.2681], ["S", "6c", 0.1042, 0.2425, 0.5874]], "relaxed_in": "r²SCAN", "starting_structure": "a calculated one from the Materials Project"}, "values": {"anisotropy_constant_MJ_per_m3": -0.071, "anisotropy_energy_meV_per_magnetic_atom": -0.11, "easy_plane_at_right_angles_to": "c", "direction_is_clear_of_the_known_error": false, "orbital_moments_μB": {"spins along c": {"Mn": 0.006}, "spins along a": {"Mn": 0.006}}}, "ground_state": {"method": "r²SCAN", "program": "dft", "energy_above_hull_meV_per_atom": 12, "magnetic_order": "antiferromagnetic"}, "notes_on_the_results": {"notes": ["In the calculated order, spins are opposed in all of the Mn–Mn pairs at 3.07 Å. The real crystal's pattern can be another.", "Spin–orbit coupling is added to the collinear state by second variation. In r²SCAN the spin moments within atomic spheres are Mn ±4.18 μB. Without spin–orbit coupling, and on a rough k-mesh, the gap is about 1.9 eV.", "The spins come out lying in the plane at right angles to c. Along c they cost 0.111 meV per magnetic atom more, so K = −0.071 MJ/m³, to within about 0.001 from the k-points and their smearing. In our tests on insulators semilocal functionals have missed by as much as this K, so which direction is easiest is in some doubt.", "In meV per magnetic atom, the energy along a less that along c is made of −0.017 from spin–orbit coupling in second variation and −0.094 from the dipolar fields between the atoms (without a sample's shape). Half the change in each element's spin–orbit energy is Y +0.005, Mn −0.020, Al +0.000, S −0.002. That splits what two elements cause together equally between them, and would add up to the first part if second order were exact.", "Orbital moments are means over a site's atoms, projected on orthogonalised (Löwdin) atomic orbitals, in second variation, and positive where parallel to the atom's spin.", "The dipolar part is summed over the spin density of the run without spin–orbit coupling. It leaves out each atom's field on itself, taking an atom to be all the points that lie nearest to it. With touching spheres as the atoms, it would be −0.096 meV per magnetic atom, in place of −0.094.", "In its projected form, r²SCAN sees the spin density only along the direction that is being tested, so a tilt of the spins away from that direction has no exchange field. Symmetry lets the spins cant when they lie along some of these directions. The projected form leaves out the energy of that canting, which can exceed the whole anisotropy, and reverse its sign. Second variation in the multicollinear form, which includes canting but can also give an ion a false anisotropy, above all one of spin ½, would make the whole energy along a less that along c −0.111 meV per magnetic atom, in place of −0.111.", "The finest k-mesh has 288 points, with a smearing of 0.05 eV. The directions are compared by their free energies at that smearing. The PAW data and the cutoff, of 528 eV, are the defaults of the DFT code.", "The remaining notes are on the crystal's structure and ground state.", "Without a U, the gap in r²SCAN of a compound with moments on an open d shell can be several times too narrow."]}, "run_times": {"this_property": ["r²SCAN single point (24 atoms, 36 k-points, spin-polarised): 48 s on 8 vCPUs (Intel Xeon).", "NumPy and SciPy, dipolar sum over the spin density: 22 s on 8 vCPUs (Intel Xeon).", "r²SCAN single point with force-theorem magnetic anisotropy, continued from the converged state, 2 runs (24 atoms, 36 k-points, 288-point k-mesh for the non-self-consistent bands, spin-polarised): 6.3 to 7.6 min each on 8 vCPUs (Intel Xeon).", "Together these used 2.0 vCPU-hours."]}}